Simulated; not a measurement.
{"formula": "Ba2P2S6", "space_group": "P2_1/c", "property": "point defect", "of": {"defect": "O on S's site", "site": ["S", "4e", 0.1369, 0.2054, 0.9622]}, "method": {"name": "r²SCAN+rVV10 supercell at one k-point, searched from several starting structures in PBEsol, corrected for its size, and set against HSE06's band edges", "program": "VASP 6.6.1, with our DFT code for the band edges and the permittivity, and pydefect 0.10.1 for the correction", "known_error": "This sort of defect wasn't checked systematically, but donors' levels deeper than 0.1 eV were 0.4 eV from measured ones on average, and anion vacancies' 0.6 eV; formation energies were 0.5 eV off for Schottky and Frenkel pairs, nearly all in halides, and a like calculation of neutral oxygen vacancies was 0.8 eV off."}, "notes": ["Charges from +2 to −2 were calculated, in a supercell of 60 atoms whose images lie 10.1 Å apart. There, at one mean-value k-point, away from Γ, VASP relaxed 20 defect structures with PBEsol, and then, with r²SCAN+rVV10, the best at each charge that the defect held. A relaxation stops, often at its first step in the second functional, once it is predicted to gain under 4 meV more in the first or 8 meV in the second, and that gain is counted. One that runs out of steps may have up to 50 meV left. The size correction (after Kumagai and Oba) uses a static permittivity of 8.2 to 9.1 by axis. Of three sites it is on the one that is lowest at a charge of 0, by 0.10 and 0.16 eV in PBEsol. Its other charges were started only there, and on another site its levels may differ.", "An electron that might trap itself beside it wasn't sought. Only the nearest neighbours are listed, so longer bonds may be left out.", "The remaining notes are on the crystal's structure and ground state.", "The gap in r²SCAN+rVV10 is typically 20 to 30% too narrow, by our tests."], "caution": "Some of these results are doubtful; see the notes after them.", "structure": {"cell": {"a": 6.738, "b": 7.568, "c": 11.951, "beta": 123.17}, "sites": [["Ba", "4e", 0.2103, 0.0932, 0.2497], ["P", "4e", 0.1067, 0.6154, 0.061], ["S", "4e", 0.1369, 0.2054, 0.9622], ["S", "4e", 0.283, 0.7023, 0.9784], ["S", "4e", 0.3136, 0.5265, 0.2508]], "relaxed_in": "r²SCAN+rVV10", "starting_structure": "a measured one from the Crystallography Open Database"}, "values": {"stable_charges": null, "transition_levels": null, "formation_energy_with_fermi_level_at_valence_band_top_eV": null, "formation_energy_with_fermi_level_in_mid_gap_eV": null}, "ground_state": {"method": "r²SCAN+rVV10", "program": "our DFT code", "energy_above_hull_meV_per_atom": 0, "magnetic_order": "none"}, "notes_on_the_results": {"notes": ["The band edges are HSE06's, by our DFT code, 4.3 eV apart. Aligned by the mean electrostatic potential, HSE06's valence-band top lies 0.43 eV below r²SCAN+rVV10's, and its conduction-band bottom 0.29 eV above r²SCAN+rVV10's, whose gap is 3.57 eV with the supercell's settings. Unless it is said below, a deep level stays put while those edges move, so its depth changes by that edge's shift.", "The defect's levels aren't settled, since the search for a trapped hole found only one that has at most a quarter of its orbital on any one atom, and whose depth this method can't give.", "What follows is what came out all the same, and none of it is settled. As the Fermi level rises through the gap, the defect's charge goes from 0 to −2. (0/−2) lies 3.84 eV above the valence-band top and 0.46 eV below the conduction-band bottom. It takes more than one electron at once (negative U), and there the charge −1 lies 0.18 eV higher.", "At a charge of 0, it has 1 P at 1.54 Å, where S had 1 P at 2.03 Å, and lies 0.6 Å off the site. At a charge of −2, it has 1 P at 1.58 Å, where S had 1 P at 2.03 Å, and lies 1.1 Å off the site.", "Formation energy, not settled: 0.42 eV with the Fermi level in mid-gap (0.42 eV at the valence-band top and −0.49 eV at the conduction-band bottom), under the conditions of growth that favour the defect most, with chemical potentials, counted from the elements at 0 K, of −3.46 eV for O and −0.76 eV for S, in equilibrium with elemental P, solid Ba₂P₂O₇ from the Materials Project and solid Ba₃(PO₄)₂ from the Materials Project. Where the energy is below zero, the defect would form until it had moved the Fermi level.", "At a charge of −2 the defect can capture a hole from the valence-band top, which frees 3.66 eV. Its luminescence isn't settled, since its levels aren't, so these numbers are only for information. The atoms then move, by 5.0 amu^½ Å in mass-weighted distance, and give 0.95 eV to phonons, so the emission peaks at 2.72 eV. Of that relaxation, 0.16 eV is the correction for the cell's size, mostly for the ions' polarisation beyond it. The motion and its forces are only those within the cell. By the forces that set off that motion, the phonons' mean energy is 41 meV, and so the Huang–Rhys factor is 23. That makes the band 0.46 eV wide at half its height in the cold, and 0.57 eV at 300 K. The two states' parabolas cross 1.9 eV up, which is the classical barrier to capture without light. Any error in HSE06's gap passes into these energies. This capture is at the level (−1/−2), 3.66 eV above the valence-band top and 0.63 eV below the conduction-band bottom. That isn't among the levels above, since the state at a charge of −1 misses being stable by 0.18 eV where it comes nearest. In that state, with one unpaired electron and 85% of the atoms' spin on two P, one S and one O, it has 1 P at 1.57 Å, where S had 1 P at 2.03 Å, and lies 0.8 Å off the site.", "These further numbers aren't settled. At a charge of +1 the search for a trapped hole found one that is bound by 0.26 eV, but only 14% of it lies on its leading atom. The distortion that traps the hole costs 0.75 eV, so that its light would peak at 3.29 eV."]}, "run_times": {"this_property": ["Our DFT code, r²SCAN single point (20 atoms, 24 k-points): 14 s on 4 vCPUs (AMD EPYC).", "Our DFT code, r²SCAN single point (20 atoms, 72 k-points): 11 s on 16 vCPUs (AMD EPYC).", "Our DFT code, r²SCAN single point with band energies, 2 runs (20 atoms, 24 k-points): 9 s (bands at 31 k-points) and 14 s (bands at 52 k-points) on 16 vCPUs (AMD EPYC).", "Our DFT code, r²SCAN single point with band energies (20 atoms, 36 k-points, bands at 4 k-points): 16 s on 4 vCPUs (AMD EPYC).", "Our DFT code, HSE06 single point with band energies (20 atoms, 12 k-points, bands at 5 k-points): 3.0 min on 16 vCPUs (AMD EPYC).", "Our DFT code, r²SCAN DFPT Γ-point phonons, permittivity and Born charges with their ground state (20 atoms, 24 k-points, further k-points of its own for the field's response): 62 s on 16 vCPUs (AMD EPYC).", "pydefect, finite-size charge corrections, 32 runs: 2 to 7 s each on 4 vCPUs (AMD EPYC), summing to 1.8 min.", "Its runs, timed or not, include those on the perfect crystal, and any on an element, but not those behind its hull of competing phases."]}}